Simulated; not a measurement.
{"formula": "LaAg5", "space_group": "P6/mmm", "property": "optical response and colour of a metal", "method": {"name": "r²SCAN", "program": "dft", "known_error": "In our tests on 21 metals, its reflectance near 633 nm missed the measured one by 4 percentage points in the median, but by 19 to 28 in copper, TiN and AuAl₂, and in an earlier test by 38 in VN."}, "notes": ["The spectrum is that of independent particles, without local fields or spin–orbit coupling. The free electrons' damping isn't calculated, but taken as 0.1 eV. The transitions between bands are smeared by 0.1 eV, and their lifetimes, which would smooth peaks and dips, are left out.", "A reflectance is a flat surface's at normal incidence, and the colour is that of its mirror reflection in daylight. They and ε are means over polarisations. The film is free-standing and has that mean ε, and the sunlight is AM1.5G. The sphere is far smaller than the wavelength, and a value for a range is a mean over photon energy.", "r²SCAN puts the filled d bands of Ag too high, so any transitions from them begin too low, in a true metal by some tenths of an eV. r²SCAN misplaces the f levels of La, so the transitions from or to them are unreliable.", "The lowest plasmon is taken as the first energy at which ε₁ rises through zero with an ε₂ under 2, or under 5 if that zero is sharp. The strongest peak of energy loss can lie far higher."], "caution": "The crystal's structure or ground state is in some doubt; see the notes after the results.", "values": {"unscreened_plasma_energy_of_free_electrons_eV": 4.92, "least_unscreened_plasma_energy_over_polarisations_eV": 4.34, "polarisation_of_plasmon_and_onset": "across c", "lowest_plasmon_eV": 7.92, "interband_onset_eV": null, "reflectance_percent": {"450 nm": 51, "550 nm": 63, "633 nm": 70, "650 nm": 71}, "permittivity_at_633_nm": {"ε1": -12, "ε2": 12}, "interband_ε2": {"0.5 eV": 44, "0.75 eV": 41, "1 eV": 30, "1.25 eV": 29, "1.5 eV": 24, "2 eV": 11, "3 eV": 5.4, "5 eV": 6.0}, "plasmonic_quality_−ε1/ε2_at_633_nm": 0.97, "colour_CIELAB": {"L*": 84, "a*": 2, "b*": 11, "C*": 11}, "sunlight_absorbed_by_an_opaque_piece_percent": 33, "daylight_through_a_10_nm_film_percent": 39, "width_of_hyperbolic_range_eV": 0.0, "absorption_of_a_small_sphere_in_water_um2_per_um3": {"400 to 700 nm": 31, "700 to 1350 nm": 4.3}, "mean_interband_ε2_from_800_to_2500_nm": 32}, "structure": {"cell": {"a": 4.712, "c": 6.73}, "sites": [["La", "1a", 0, 0, 0], ["Ag", "1b", 0, 0, 0.5], ["Ag", "4h", "1/3", "2/3", 0.2921]], "relaxed_in": "r²SCAN", "starting_structure": "a calculated one from the Alexandria database"}, "ground_state": {"method": "r²SCAN", "program": "dft", "energy_above_hull_meV_per_atom": 83, "magnetic_order": "none"}, "notes_on_the_results": {"notes": ["The free electrons' plasma energy is 4.92 eV (5.2 across c and 4.3 along c). The plasmon is given for light polarised across c, where the crystal conducts best. That polarisation's ε₁ first rises through zero at 3.26 eV, but with an ε₂ of 5.0 that is too damped to count as a plasmon. With such a loss a zero counts only if its width is under a fifth of its energy, and this one's width is 1.37 eV. The lowest zero that is sharp, or has little loss, is the plasmon at 7.92 eV. By axis, the lowest plasmons are: 7.92 eV (a zero at 3.26 eV is too damped) across c and none under 8 eV (a zero at 1.08 eV is too damped) along c.", "Up to 8 eV, the mean ε₂ of the transitions between bands has a local peak of 8.2 at 4.6 eV. For light polarised across c, the ε₂ of the transitions between bands is already over 1 at 0.3 eV, the lowest energy that is looked at, so no onset is given. A clear window, in which it stays under 1 just above the plasmon, is looked for only where the plasmon lies under 5 eV.", "Between 0.5 and 5 eV, a small sphere of it in water absorbs with its most prominent peak at 3.32 eV, where its cross-section for each volume is 62 μm² per μm³ and ε is −3.4 + 3.6i for the polarisation that absorbs most. By 5 eV that cross-section has risen further, to 79. The sphere's plasmon needs ε₁ near −3.5 and a small ε₂.", "From 3.26 eV to 3.92 eV, ε₁ is negative for one polarisation and positive for another, and that is the widest of several such stretches. But to count as hyperbolic it has to be larger in size than ε₂ in both, and no such range is 0.05 eV wide. Within that stretch it comes nearest at 3.76 eV, where ε is 1.2 + 5.6i across c and −0.75 + 3.3i along c.", "The remaining notes are on the crystal's structure and ground state.", "Another structure of this formula, one from Alexandria in space group F-43m, lies 75 meV per atom below the crystal."]}, "run_times": {"this_property": ["r²SCAN single point with independent-particle optics (6 atoms, 567 k-points, 105 bands, k·p interpolation between the k-points): 60 s on 4 vCPUs (Intel Xeon)."]}}